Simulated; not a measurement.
{"series": "Responses to fields and strains: Hf0.5Zr0.5O2 with 4 X on cation sites and 1 cation vacancy, in a cell of 32 formula units, stress-free", "what_changes": "the element X", "about": "These values are gathered from the members' own records, and the series may have further members that aren't given here. A pair of members is compared in the methods that have both. The methods disagree on it if two put it in opposite orders, each by more than any stated margin, and it's otherwise too close to tell if one is within that margin. Signs are counted likewise. A percentage is null where the mean size is within the margin. Agreement between methods doesn't show that they're right.", "quantities": [{"quantity": "the polar phase's mean static permittivity", "methods_and_checks": ["DFT, for one domain at 0 K, from structures that the learned potential PET-MAD proposed. Each functional has its own relaxations. Against measurements, the static permittivity of stress-free cells in r²SCAN+rVV10 had errors of −31 to +145% (8 values) in HfO2 and its alloys and −11 to +27% (6 values) in ZrO2 and its alloys."], "members": [{"member": "Nb", "r²SCAN+rVV10": 25.4, "r²SCAN": 26.3, "PBEsol": 26.7, "LDA": 23.8, "HSE06": 25.6}, {"member": "V", "note": "In r²SCAN and HSE06 the polar cell lies 30 to 31% of the way from the pure phase to the monoclinic phase or the tetragonal phase, so its piezoelectric constants can be far from an undistorted one's. The polar phase's ions don't respond linearly to fields of ±1 MV/cm in r²SCAN+rVV10, so its linear values may hold only for much smaller ones.", "r²SCAN+rVV10": 34.9, "r²SCAN": 31.9, "PBEsol": 34.4, "LDA": 28.1, "HSE06": 28.9}, {"member": "P", "note": "No value in r²SCAN+rVV10. It relaxed to a structure nearer to the tetragonal phase."}], "agreement": {"margin": 0.3, "all methods": {"on_each_member's_sign": {"agree": 2, "disagree": 0}, "on_each_pair's_order": {"agree": 1, "disagree": 0}}, "r²SCAN against r²SCAN+rVV10": {"on_each_member's_sign": {"agree": 2, "disagree": 0}, "on_each_pair's_order": {"agree": 1, "disagree": 0}, "mean_difference": -1.05, "mean_absolute_difference_as_percent_of_the_mean_size": 6.5, "mean_absolute_difference_in_changes_between_members_as_percent_of_their_mean_size": 41.1}, "PBEsol against r²SCAN+rVV10": {"on_each_member's_sign": {"agree": 2, "disagree": 0}, "on_each_pair's_order": {"agree": 1, "disagree": 0}, "mean_difference": 0.4, "mean_absolute_difference_as_percent_of_the_mean_size": 3.0, "mean_absolute_difference_in_changes_between_members_as_percent_of_their_mean_size": 18.9}, "LDA against r²SCAN+rVV10": {"on_each_member's_sign": {"agree": 2, "disagree": 0}, "on_each_pair's_order": {"agree": 1, "disagree": 0}, "mean_difference": -4.2, "mean_absolute_difference_as_percent_of_the_mean_size": 13.9, "mean_absolute_difference_in_changes_between_members_as_percent_of_their_mean_size": 54.7}, "HSE06 against r²SCAN+rVV10": {"on_each_member's_sign": {"agree": 2, "disagree": 0}, "on_each_pair's_order": {"agree": 1, "disagree": 0}, "mean_difference": -2.9, "mean_absolute_difference_as_percent_of_the_mean_size": 10.3, "mean_absolute_difference_in_changes_between_members_as_percent_of_their_mean_size": 65.3}}}, {"quantity": "the polar phase's e33, in C/m²", "methods_and_checks": ["DFT, for one domain at 0 K, from structures that the learned potential PET-MAD proposed. Each functional has its own relaxations. Signs are for an axis along the polarisation, as counted from the fluorite structure. This quantity wasn't checked against measurements in HfO2 or ZrO2."], "members": [{"member": "Nb", "r²SCAN+rVV10": -1.92, "r²SCAN": -1.74, "PBEsol": -1.85, "LDA": -1.5, "HSE06": -1.79}, {"member": "V", "note": "In r²SCAN and HSE06 the polar cell lies 30 to 31% of the way from the pure phase to the monoclinic phase or the tetragonal phase, so its piezoelectric constants can be far from an undistorted one's. The polar phase's ions don't respond linearly to fields of ±1 MV/cm in r²SCAN+rVV10, so its linear values may hold only for much smaller ones.", "r²SCAN+rVV10": -2.65, "r²SCAN": -2.25, "PBEsol": -2.37, "LDA": -2.03, "HSE06": -1.68}, {"member": "P", "note": "No value in r²SCAN+rVV10. It relaxed to a structure nearer to the tetragonal phase."}], "agreement": {"margin": 0.015, "all methods": {"on_each_member's_sign": {"agree": 2, "disagree": 0}, "on_each_pair's_order": {"agree": 0, "disagree": 1}}, "r²SCAN against r²SCAN+rVV10": {"on_each_member's_sign": {"agree": 2, "disagree": 0}, "on_each_pair's_order": {"agree": 1, "disagree": 0}, "mean_difference": 0.29, "mean_absolute_difference_as_percent_of_the_mean_size": 12.7, "mean_absolute_difference_in_changes_between_members_as_percent_of_their_mean_size": 30.1}, "PBEsol against r²SCAN+rVV10": {"on_each_member's_sign": {"agree": 2, "disagree": 0}, "on_each_pair's_order": {"agree": 1, "disagree": 0}, "mean_difference": 0.175, "mean_absolute_difference_as_percent_of_the_mean_size": 7.7, "mean_absolute_difference_in_changes_between_members_as_percent_of_their_mean_size": 28.8}, "LDA against r²SCAN+rVV10": {"on_each_member's_sign": {"agree": 2, "disagree": 0}, "on_each_pair's_order": {"agree": 1, "disagree": 0}, "mean_difference": 0.52, "mean_absolute_difference_as_percent_of_the_mean_size": 22.8, "mean_absolute_difference_in_changes_between_members_as_percent_of_their_mean_size": 27.4}, "HSE06 against r²SCAN+rVV10": {"on_each_member's_sign": {"agree": 2, "disagree": 0}, "on_each_pair's_order": {"agree": 0, "disagree": 1}, "mean_difference": 0.55, "mean_absolute_difference_as_percent_of_the_mean_size": 24.1, "mean_absolute_difference_in_changes_between_members_as_percent_of_their_mean_size": 115.1}}}, {"quantity": "the polar phase's d33 with its plane clamped, in pm/V", "methods_and_checks": ["DFT, for one domain at 0 K, from structures that the learned potential PET-MAD proposed. Each functional has its own relaxations. Signs are for an axis along the polarisation, as counted from the fluorite structure. This quantity wasn't checked against measurements in HfO2 or ZrO2."], "members": [{"member": "Nb", "r²SCAN+rVV10": -5.86, "r²SCAN": -5.21, "PBEsol": -5.97, "LDA": -4.3, "HSE06": -5.33}, {"member": "V", "note": "In r²SCAN and HSE06 the polar cell lies 30 to 31% of the way from the pure phase to the monoclinic phase or the tetragonal phase, so its piezoelectric constants can be far from an undistorted one's. The polar phase's softest strain has a modulus of 5 GPa in r²SCAN+rVV10, 20 GPa in r²SCAN, 8 GPa in PBEsol, 45 GPa in LDA and 20 GPa in HSE06, so the constants d that involve it are uncertain. The polar phase's ions don't respond linearly to fields of ±1 MV/cm in r²SCAN+rVV10, so its linear values may hold only for much smaller ones.", "r²SCAN+rVV10": -11.39, "r²SCAN": -7.88, "PBEsol": -10.19, "LDA": -7.32, "HSE06": -6.44}, {"member": "P", "note": "No value in r²SCAN+rVV10. It relaxed to a structure nearer to the tetragonal phase."}], "agreement": {"margin": 0.05, "all methods": {"on_each_member's_sign": {"agree": 2, "disagree": 0}, "on_each_pair's_order": {"agree": 1, "disagree": 0}}, "r²SCAN against r²SCAN+rVV10": {"on_each_member's_sign": {"agree": 2, "disagree": 0}, "on_each_pair's_order": {"agree": 1, "disagree": 0}, "mean_difference": 2.08, "mean_absolute_difference_as_percent_of_the_mean_size": 24.1, "mean_absolute_difference_in_changes_between_members_as_percent_of_their_mean_size": 51.7}, "PBEsol against r²SCAN+rVV10": {"on_each_member's_sign": {"agree": 2, "disagree": 0}, "on_each_pair's_order": {"agree": 1, "disagree": 0}, "mean_difference": 0.545, "mean_absolute_difference_as_percent_of_the_mean_size": 7.6, "mean_absolute_difference_in_changes_between_members_as_percent_of_their_mean_size": 23.7}, "LDA against r²SCAN+rVV10": {"on_each_member's_sign": {"agree": 2, "disagree": 0}, "on_each_pair's_order": {"agree": 1, "disagree": 0}, "mean_difference": 2.82, "mean_absolute_difference_as_percent_of_the_mean_size": 32.6, "mean_absolute_difference_in_changes_between_members_as_percent_of_their_mean_size": 45.4}, "HSE06 against r²SCAN+rVV10": {"on_each_member's_sign": {"agree": 2, "disagree": 0}, "on_each_pair's_order": {"agree": 1, "disagree": 0}, "mean_difference": 2.74, "mean_absolute_difference_as_percent_of_the_mean_size": 31.8, "mean_absolute_difference_in_changes_between_members_as_percent_of_their_mean_size": 79.9}}}, {"quantity": "the tetragonal phase's mean static permittivity", "methods_and_checks": ["DFT, for one domain at 0 K, from structures that the learned potential PET-MAD proposed. Each functional has its own relaxations. Against measurements, the static permittivity of stress-free cells in r²SCAN+rVV10 had errors of −31 to +145% (8 values) in HfO2 and its alloys and −11 to +27% (6 values) in ZrO2 and its alloys."], "members": [{"member": "Nb", "note": "In every method the tetragonal cell has distorted with the cell's own period, and only 56 to 78% of the Hf and Zr that could have eight bonds keep them. That can halve its permittivity. The tetragonal phase's ions don't respond linearly to fields of ±1 MV/cm in r²SCAN+rVV10, so its linear values may hold only for much smaller ones.", "r²SCAN+rVV10": 44.9, "r²SCAN": 60.2, "PBEsol": 47.1, "LDA": 45.7, "HSE06": 51.5}, {"member": "V", "note": "In every method the tetragonal cell has distorted with the cell's own period, and only 37 to 44% of the Hf and Zr that could have eight bonds keep them. That can halve its permittivity.", "r²SCAN+rVV10": 29.3, "r²SCAN": 30.0, "PBEsol": 31.1, "LDA": 30.1, "HSE06": 29.0}, {"member": "P", "note": "In every method the tetragonal cell has distorted with the cell's own period, and only 30 to 48% of the Hf and Zr that could have eight bonds keep them. That can halve its permittivity.", "r²SCAN+rVV10": 26.5, "r²SCAN": 28.0, "PBEsol": 28.6, "LDA": 29.7}], "agreement": {"margin": 0.4, "all methods": {"on_each_member's_sign": {"agree": 3, "disagree": 0}, "on_each_pair's_order": {"agree": 2, "disagree": 0, "too_close_to_tell": 1}}, "r²SCAN against r²SCAN+rVV10": {"on_each_member's_sign": {"agree": 3, "disagree": 0}, "on_each_pair's_order": {"agree": 3, "disagree": 0}, "mean_difference": 5.83, "mean_absolute_difference_as_percent_of_the_mean_size": 17.4, "mean_absolute_difference_in_changes_between_members_as_percent_of_their_mean_size": 79.3}, "PBEsol against r²SCAN+rVV10": {"on_each_member's_sign": {"agree": 3, "disagree": 0}, "on_each_pair's_order": {"agree": 3, "disagree": 0}, "mean_difference": 2.03, "mean_absolute_difference_as_percent_of_the_mean_size": 6.1, "mean_absolute_difference_in_changes_between_members_as_percent_of_their_mean_size": 2.2}, "LDA against r²SCAN+rVV10": {"on_each_member's_sign": {"agree": 3, "disagree": 0}, "on_each_pair's_order": {"agree": 2, "disagree": 0, "too_close_to_tell": 1}, "mean_difference": 1.6, "mean_absolute_difference_as_percent_of_the_mean_size": 4.8, "mean_absolute_difference_in_changes_between_members_as_percent_of_their_mean_size": 13.0}, "HSE06 against r²SCAN+rVV10": {"on_each_member's_sign": {"agree": 2, "disagree": 0}, "on_each_pair's_order": {"agree": 1, "disagree": 0}, "mean_difference": 3.15, "mean_absolute_difference_as_percent_of_the_mean_size": 9.3, "mean_absolute_difference_in_changes_between_members_as_percent_of_their_mean_size": 44.2}}}, {"quantity": "the monoclinic phase's mean static permittivity", "methods_and_checks": ["DFT, for one domain at 0 K, from structures that the learned potential PET-MAD proposed. Each functional has its own relaxations. Against measurements, the static permittivity of stress-free cells in r²SCAN+rVV10 had errors of −31 to +145% (8 values) in HfO2 and its alloys and −11 to +27% (6 values) in ZrO2 and its alloys."], "members": [{"member": "Nb", "r²SCAN+rVV10": 19.7, "r²SCAN": 20.2, "PBEsol": 20.6, "LDA": 19.5, "HSE06": 19.6}, {"member": "V", "r²SCAN+rVV10": 20.6, "r²SCAN": 21.1, "PBEsol": 21.6, "LDA": 20.5, "HSE06": 20.6}, {"member": "P", "r²SCAN+rVV10": 19.5, "r²SCAN": 20.0, "PBEsol": 20.2, "LDA": 19.2, "HSE06": 18.7}], "agreement": {"margin": 0.2, "all methods": {"on_each_member's_sign": {"agree": 3, "disagree": 0}, "on_each_pair's_order": {"agree": 2, "disagree": 0, "too_close_to_tell": 1}}, "r²SCAN against r²SCAN+rVV10": {"on_each_member's_sign": {"agree": 3, "disagree": 0}, "on_each_pair's_order": {"agree": 2, "disagree": 0, "too_close_to_tell": 1}, "mean_difference": 0.5, "mean_absolute_difference_as_percent_of_the_mean_size": 2.5, "mean_absolute_difference_in_changes_between_members_as_percent_of_their_mean_size": 0.0}, "PBEsol against r²SCAN+rVV10": {"on_each_member's_sign": {"agree": 3, "disagree": 0}, "on_each_pair's_order": {"agree": 2, "disagree": 0, "too_close_to_tell": 1}, "mean_difference": 0.867, "mean_absolute_difference_as_percent_of_the_mean_size": 4.3, "mean_absolute_difference_in_changes_between_members_as_percent_of_their_mean_size": 27.3}, "LDA against r²SCAN+rVV10": {"on_each_member's_sign": {"agree": 3, "disagree": 0}, "on_each_pair's_order": {"agree": 2, "disagree": 0, "too_close_to_tell": 1}, "mean_difference": -0.2, "mean_absolute_difference_as_percent_of_the_mean_size": 1.0, "mean_absolute_difference_in_changes_between_members_as_percent_of_their_mean_size": 18.2}, "HSE06 against r²SCAN+rVV10": {"on_each_member's_sign": {"agree": 3, "disagree": 0}, "on_each_pair's_order": {"agree": 2, "disagree": 0, "too_close_to_tell": 1}, "mean_difference": -0.3, "mean_absolute_difference_as_percent_of_the_mean_size": 1.5, "mean_absolute_difference_in_changes_between_members_as_percent_of_their_mean_size": 72.7}}}]}